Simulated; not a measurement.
{"formula": "K3Li(SeO3)2", "space_group": "P-3m1", "property": "effective masses", "method": {"name": "r²SCAN without spin–orbit coupling or phonons, as the bare bands' conductivity masses, averaged over each edge's carriers at 300 K", "program": "The DFT code and BoltzTraP2 26.3.1", "known_error": "We have no test on bands as narrow as its holes', whose masses depend strongly on the functional, and whose real carriers often hop as small polarons, while in our tests the electrons' masses of 12 semiconductors were 8% off HSE06's."}, "notes": ["A carrier's mass is the harmonic mean over directions.", "The distance to the next band is the least at one k-point, among the states within 0.1 eV of the edge.", "The remaining notes are on the crystal's structure and ground state.", "The gap in r²SCAN is typically 20 to 30% too narrow, by our tests."], "values": {"electron_mass_mₑ": 1.4, "electron_masses_by_direction_mₑ": {"in the ab plane": 1.4, "along c": 1.3}, "electron_density_of_states_mass_mₑ": 2.2, "effective_density_of_conduction_states_at_300_K_per_cm3": 8.1e+19, "conduction_bottom_at": "K", "distance_to_the_next_conduction_band_eV": 0.0, "hole_mass_mₑ": 16, "hole_masses_by_direction_mₑ": {"in the ab plane": 19, "along c": 12}, "hole_density_of_states_mass_mₑ": 17, "effective_density_of_valence_states_at_300_K_per_cm3": 1.8e+21, "valence_top_at": "A", "distance_to_the_next_valence_band_eV": 0.13}, "structure": {"cell": {"a": 5.776, "c": 6.894}, "sites": [["K", "1a", 0, 0, 0], ["K", "2d", "1/3", "2/3", 0.3499], ["Li", "1b", 0, 0, 0.5], ["Se", "2d", "1/3", "2/3", 0.8086], ["O", "6i", 0.1798, 0.8202, 0.705]], "relaxed_in": "r²SCAN", "starting_structure": "a calculated one from the Alexandria database"}, "ground_state": {"method": "r²SCAN", "program": "dft", "energy_above_hull_meV_per_atom": 40, "magnetic_order": "none"}, "run_times": {"this_property": ["r²SCAN single point with band energies, 2 runs (12 atoms, 4×4×4 k-mesh): 9 s (bands at 1 k-point) and 18 s (bands at 38 k-points) on 4 vCPUs (Intel Xeon).", "r²SCAN single point with band energies, 4 runs (12 atoms, 4×4×4 k-mesh): from 5 s (bands at 254 k-points) to 15 s (bands at 320 k-points) on 16 vCPUs, summing to 41 s.", "BoltzTraP2, band interpolation and Boltzmann transport (12 atoms, 5 bands, 483 irreducible k-points): 4 s on 4 vCPUs (AMD EPYC).", "Together these used 13 vCPU-minutes."]}}